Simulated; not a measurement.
{"fragment": "Ta(N(CH3)2)4N", "formula": "TaC8H24N5", "face": "ε-TaN(10-11)", "about": "Part of a network of reactions for the thermal atomic layer deposition of TaN on itself. The slab was cut from the crystal at rev-vdW-DF2's lattice (a = 5.210, c = 2.913 Å), and is 9.2 Å thick, with its lowest 58% of atoms held and N outermost. In rev-vdW-DF2 it had the lowest surface energy of 12 endings with the film's own formula, of 4 low-index faces that aren't polar, each in its smallest cell. In rev-vdW-DF2's tests of this slab with Cl, CO and an adatom, a finer k-mesh than the energies' moved an energy of adsorption by up to 0.02 eV (0.7%), a wider cell (where the site was the same) by 0.006 eV (0.3%), and more held layers by 0.03 eV (1.1%), where the percentages are of those energies' mean size. Vibrations are taken on a rigid slab, so by the reduced mass the stretch of a bond to one of its N, other than H's, can be a quarter or more too low. The film is taken to be this form of the crystal, though it may grow in another, or be amorphous.", "method": "Plane-wave PAW DFT. rev-vdW-DF2 made the structures and vibrations, from starts that learned potentials proposed, and r²SCAN+rVV10, optB88-vdW and RPBE are single points on those structures. optB88-vdW is close kin to rev-vdW-DF2, so their agreement shows little, and RPBE has no dispersion, so it binds large fragments too weakly. A star marks what is adsorbed. Each fragment is alone in its cell on a clean face, where a film that grows is crowded and rough. Energies are electronic, with no zero-point energy unless they say so. The slab is Ta84N84, with its lowest 98 atoms held, in a cell of 1.96 nm² by 27.5 Å, with a dipole correction. Its k-mesh is 2×2 shifted for structures and 2×2 shifted for energies, which are extrapolated from a Gaussian smearing of 0.2 eV. Each energy had a search for lower electronic states. rev-vdW-DF2's also tested for a magnet, and the other methods have spin only where it found one. Free molecules and solids were relaxed in rev-vdW-DF2 too, in cells and meshes of their own, and each method has one cutoff for them and the slab. Atoms count as bonded within 1.22 times the sum of their covalent radii plus 0.1 Å, and hollows of different stacking aren't told apart. Wavenumbers are with the slab held still, so by the reduced mass the stretch of a bond to one of its atoms is too low, by up to about half where that atom is much the lighter.", "search": "The learned potential PET-MAD relaxed 112 starts, which were made by docking it at random sites. It then tried 96 changes to the lowest. Another learned potential relaxed 144 more starts. DFT relaxed 4 of the proposed structures.", "known_errors": ["Against 9 binding energies of H, O and small molecules on Ru, Rh and Ir, derived from measurements, the mean absolute error was 0.33 eV (29% of the mean size) in rev-vdW-DF2, 0.49 (43%) in r²SCAN+rVV10, 0.33 (29%) in optB88-vdW and 0.29 (25%) in RPBE. In rev-vdW-DF2, all of them were too strong. RPBE's error is mostly that of NH₃ and two alkanes, which it binds too weakly or not at all. In rev-vdW-DF2, 7 differences between them of over 0.2 eV (0.61 on average) were 25% off, and 100% had the right sign. So rev-vdW-DF2 missed our pass mark (0.2 eV and 25%, with differences under 50% off and 85% right in sign). Trends between faces are barely tested. No measured case had a halogen, a precursor or a large ligand, or was on Mo or a compound.", "In all 26 whole reactions that were checked against tabulated enthalpies (of metal halides, carbonyls and RuO₄), all four methods put the way from the gaseous precursor to the film too far uphill, by a mean 1.6 to 1.9 eV a molecule (47% to 57% of the mean size). Their spread doesn't show this error, and how it's shared among the steps is unknown.", "A random 75 early fragments were searched again, about three times as hard and from another seed. In rev-vdW-DF2 that found a state over 0.1 eV lower (3% of a mean formation energy) in 6 of them, by at most 0.8 eV. The larger ones among them had had about 50 to 65 starts on PET-MAD, where later ones have 112."], "first_starts_that_became_something_else_on_PET-MAD": {"Ta(N(CH3)2)3N* + N(CH3)2*": 43, "Ta(N(CH3)2)2N* + 2 N(CH3)2*": 11, "Ta(CH3N(CH3)N)(N(CH3)2)3*": 3, "Ta(CH3NCH2)(N(CH3)2)3N* + H*": 2, "others": 3}, "formation_energy_eV": {"reaction": "Ta(solid) + 8 CH4(g) + 5 NH3(g) → Ta(N(CH3)2)4N* + 11.5 H2(g)", "rev-vdW-DF2": 2.12, "r²SCAN+rVV10": 2.49, "optB88-vdW": 1.48, "RPBE": 7.43, "range": "5.95 eV, 176% of their mean size (1.01 eV without RPBE)", "signs": "agree"}, "in_rev-vdW-DF2": {"bonded": "Ta to 1 N and 2 Ta; N to 1 Ta (×2); N to 2 Ta", "bonds_to_the_slab_Å": {"Ta1–N(s)": [2.21], "Ta1–Ta(s)": [2.89, 3.18], "N6–Ta(s)": [2.29], "N24–Ta(s)": [2.22], "N38–Ta(s)": [2.06, 2.11]}, "own_bonds_Å": {"C2–H5": 1.14, "Ta1–N6": 2.23, "C2–N6": 1.46, "N6–C7": 1.47, "Ta1–N15": 2.08, "C11–N15": 1.46, "N15–C16": 1.45, "Ta1–N24": 2.23, "C20–N24": 1.47, "N24–C25": 1.48, "Ta1–N33": 2.02, "C29–N33": 1.46, "N33–C34": 1.46, "Ta1–N38": 2.0}, "bader_charge_e": -1.13, "bader_charges_e": {"Ta1": 2.49, "C2": 0.24, "N6": -1.17, "C7": 0.25, "C11": 0.33, "N15": -1.13, "C16": 0.33, "C20": 0.31, "N24": -1.17, "C25": 0.29, "C29": 0.32, "N33": -1.13, "C34": 0.33, "N38": -1.46}, "work_function_eV": {"clean": 4.27, "with_it": 3.56}, "d_band_centre_of_the_bonded_atoms_when_clean_eV": 0.94, "largest_move_of_a_slab_atom_Å": 0.19, "wavenumbers_cm-1": "54 56 71 80 95 98 107 111 127 146 173 178 206 210 221 226 231 242 244 247 256 270 275 278 292 302 305 310 323 335 337 352 374 389 420 437 466 493 510 531 536 708 898 910 934 948 1018 1024 1029 1032 1045 1057 1061 1068 1093 1106 1108 1112 1114 1114 1119 1122 1203 1209 1213 1225 1327 1364 1373 1378 1381 1396 1399 1403 1406 1414 1420 1425 1431 1434 1436 1436 1439 1442 1449 1453 1459 1464 1475 1480 2484 2830 2838 2853 2858 2870 2870 2879 2884 2894 2907 2908 2911 2912 2927 2951 2958 2958 2995 3006 3016 3020 3023 3045", "poses_and_their_eV_above_it_on_the_structures_mesh": [["Ta to 1 N and 2 Ta; N to 1 Ta (×2); N to 2 Ta", 0.0], ["Ta to 1 N and 2 Ta; N to 1 Ta (×2); N to 3 Ta", 0.16]], "structure_Å": "Ta1 0.00 0.00 1.94; C2 1.20 2.91 1.75; H3 1.26 3.11 2.84; H4 0.17 3.13 1.45; H5 1.96 3.61 1.26; N6 1.54 1.52 1.41; C7 2.88 1.20 1.92; H8 3.14 0.16 1.65; H9 2.93 1.26 3.02; H10 3.64 1.92 1.55; C11 -1.53 0.83 4.52; H12 -1.14 -0.15 4.79; H13 -1.19 1.56 5.28; H14 -2.64 0.79 4.61; N15 -1.13 1.23 3.18; C16 -1.86 2.43 2.81; H17 -1.56 3.30 3.43; H18 -2.95 2.30 2.96; H19 -1.72 2.69 1.75; C20 -3.13 -0.79 2.14; H21 -3.23 -0.87 3.24; H22 -3.93 -1.41 1.70; H23 -3.28 0.25 1.84; N24 -1.81 -1.28 1.70; C25 -1.64 -2.64 2.25; H26 -0.70 -3.08 1.89; H27 -1.60 -2.60 3.36; H28 -2.47 -3.29 1.95; C29 1.75 -2.13 3.33; H30 1.54 -2.61 2.36; H31 2.85 -2.01 3.40; H32 1.44 -2.80 4.15; N33 1.08 -0.83 3.42; C34 1.47 -0.18 4.67; H35 1.08 0.84 4.72; H36 1.09 -0.75 5.55; H37 2.57 -0.14 4.76; N38 0.56 -1.32 0.54; Ta(s) 1.13 1.16 -0.81; Ta(s) -1.28 -1.03 -0.44; N(s) -0.79 0.93 0.10; Ta(s) 1.55 -1.98 -1.14"}, "doubts": ["Some of these results are doubtful; see the notes after them."], "notes_on_the_results": {"doubts": ["In DFT 2 of its 4 starts didn't stay whole, and the lowest of those became Ta(N(CH3)2)3N* + N(CH3)2*, so this minimum may be a high and short-lived one, whose energy is no guide to how strongly the face binds it."]}, "run_times": ["a search for a fragment's poses with the learned potential PET-MAD (206 atoms): 2,813 s on 16 vCPUs (Intel Xeon).", "relaxations with a learned potential, and not DFT (206 atoms): 28 s on one shared H100.", "rev-vdW-DF2 relaxation of a slab, 5 runs (168 to 206 atoms): 202 to 5,740 s each on 16 vCPUs (AMD EPYC, Intel Xeon).", "a run of the DFT code that needed more memory, 2 runs (168 to 206 atoms): 312 to 429 s each on 16 vCPUs (AMD EPYC).", "rev-vdW-DF2 single point on a slab, with a search for lower electronic states, 2 runs (168 to 206 atoms): 890 to 1,015 s each on 32 vCPUs (AMD EPYC, Intel Xeon).", "r²SCAN+rVV10 single point on a slab, with a search for lower electronic states, 2 runs (168 to 206 atoms): 1,000 to 1,059 s each on 16 vCPUs (Intel Xeon).", "optB88-vdW single point on a slab, with a search for lower electronic states, 2 runs (168 to 206 atoms): 279 to 496 s each on 16 vCPUs (AMD EPYC, Intel Xeon).", "RPBE single point on a slab, with a search for lower electronic states, 2 runs (168 to 206 atoms): 236 to 431 s each on 16 vCPUs (AMD EPYC, Intel Xeon).", "rev-vdW-DF2 single point on a slab, with a search for lower electronic states (168 atoms): 192 s on 16 vCPUs (AMD EPYC).", "rev-vdW-DF2 force constants of an adsorbate by finite differences in the DFT code, 7 runs (206 atoms): 2,767 to 13,811 s each on 16 vCPUs (AMD EPYC, Intel Xeon)."]}